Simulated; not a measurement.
{"formula": "InSn2Te3", "space_group": "Immm", "property": "optical response and colour of a metal", "method": {"name": "r²SCAN+rVV10", "program": "dft", "known_error": "In our tests on 21 metals, its reflectance near 633 nm missed the measured one by 4 percentage points in the median, but by 19 to 28 in copper, TiN and AuAl₂, and in an earlier test by 38 in VN."}, "notes": ["The spectrum is that of independent particles, without local fields or spin–orbit coupling. The free electrons' damping isn't calculated, but taken as 0.1 eV. The transitions between bands are smeared by 0.1 eV, and their lifetimes, which would smooth peaks and dips, are left out.", "A reflectance is a flat surface's at normal incidence, and the colour is that of its mirror reflection in daylight. They and ε are means over polarisations. The film is free-standing and has that mean ε, and the sunlight is AM1.5G. The sphere is far smaller than the wavelength, and a value for a range is a mean over photon energy. The dip is the lowest clear local minimum from 390 to 750 nm, and its place is only rough.", "The lowest plasmon is taken as the first energy at which ε₁ rises through zero with an ε₂ under 2, or under 5 if that zero is sharp. The strongest peak of energy loss can lie far higher. Over 8 eV ε₁ often grazes zero, so the plasmon can be many eV wide, and another zero could have counted. Its energy hasn't been tested against measurement."], "values": {"unscreened_plasma_energy_of_free_electrons_eV": 3.66, "least_unscreened_plasma_energy_over_polarisations_eV": 3.38, "polarisation_of_plasmon_and_onset": "along b", "lowest_plasmon_eV": 14.5, "interband_onset_eV": 0.3, "reflectance_percent": {"450 nm": 63, "550 nm": 70, "633 nm": 67, "650 nm": 66}, "permittivity_at_633_nm": {"ε1": -4.0, "ε2": 44}, "dip_in_reflectance": {"wavelength_nm": 460, "reflectance_percent": 61}, "interband_ε2": {"0.5 eV": 34, "0.75 eV": 52, "1 eV": 15, "1.25 eV": 20, "1.5 eV": 39, "2 eV": 43, "3 eV": 18, "5 eV": 3.1}, "plasmonic_quality_−ε1/ε2_at_633_nm": 0.09, "colour_CIELAB": {"L*": 86, "a*": -1, "b*": 4, "C*": 4}, "sunlight_absorbed_by_an_opaque_piece_percent": 37, "daylight_through_a_10_nm_film_percent": 12, "width_of_hyperbolic_range_eV": 0.0, "absorption_of_a_small_sphere_in_water_um2_per_um3": {"400 to 700 nm": 9.7, "700 to 1350 nm": 3.0}, "mean_interband_ε2_from_800_to_2500_nm": 33}, "structure": {"cell": {"a": 4.425, "b": 6.254, "c": 13.418}, "sites": [["In", "2a", 0, 0, 0], ["Sn", "4i", 0, 0, 0.3329], ["Te", "2d", 0.5, 0, 0.5], ["Te", "4j", 0.5, 0, 0.1646]], "relaxed_in": "r²SCAN+rVV10", "starting_structure": "a calculated one from the Alexandria database"}, "ground_state": {"method": "r²SCAN+rVV10", "program": "dft", "energy_above_hull_meV_per_atom": 27, "magnetic_order": "none"}, "notes_on_the_results": {"notes": ["The free electrons' plasma energy is 3.66 eV (3.4 along a, 3.8 along b and 3.8 along c). The plasmon is given for light polarised along b, where the crystal conducts best. That polarisation's ε₁ first rises through zero at 0.38 eV, but with an ε₂ of 35 that is too damped to count as a plasmon. The lowest zero that is sharp, or has little loss, is the plasmon at 14.50 eV.", "Up to 8 eV, the mean ε₂ of the transitions between bands has local peaks of 63 at 0.7 eV, 51 at 1.7 eV and 4.9 at 6.7 eV. For light polarised along b, the ε₂ of the transitions between bands first reaches 1 at 0.30 eV. A clear window, in which it stays under 1 just above the plasmon, is looked for only where the plasmon lies under 5 eV.", "At 633 nm, by axis, ε is 2.1 + 45i along a, −12 + 44i along b and −2.4 + 45i along c. Depending on the polarisation, it reflects 65% along a, 70% along b and 66% along c, a contrast of 5 points.", "Between 0.5 and 5 eV, a small sphere of it in water absorbs with its most prominent peak at 0.99 eV, where its cross-section for each volume is 5.1 μm² per μm³ and ε is 1.6 + 16i for the polarisation that absorbs most. By 5 eV that cross-section has risen further, to 167. The sphere's plasmon needs ε₁ near −3.5 and a small ε₂.", "From 0.62 eV to 1.01 eV, ε₁ is negative for one polarisation and positive for another, and that is the widest of several such stretches. But to count as hyperbolic it has to be larger in size than ε₂ in both, and no such range is 0.05 eV wide. Within that stretch it comes nearest at 0.95 eV, where ε is −3.9 + 20i along a, −7.8 + 20i along b and 7.3 + 19i along c."]}, "run_times": {"this_property": ["r²SCAN+rVV10 single point with independent-particle optics (6 atoms, 320 k-points, 160-point k-mesh for the optics, 96 bands, k·p interpolation between the k-points): 65 s on 4 vCPUs (AMD EPYC)."]}}